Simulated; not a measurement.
{"material": "amorphous SiO₂/largely crystalline HfO₂ with an oxide layer of 50% B and 50% Sc", "family": "dipole layers between amorphous silica and largely crystalline hafnia", "design": {"dopant": "B", "codopant": "Sc", "share": 50}, "added_cations_1e14_per_cm2": {"B": 3.63, "Sc": 3.63}, "method": "Learned potentials made this structure. NEP89 quenched the two films, and PET-MAD relaxed them, and then, with every mass set to 25 u, melted the middle of the stack at 5000 K, held it at 3200 K for 4.5 ps, cooled it to 1400 K in 9 ps and then to 100 K, and relaxed it. r²SCAN at 500 eV (PAW, Γ point, dipole correction) then relaxed it for up to 12 steps, towards 0.12 eV/Å. Atoms tagged 0 stayed where the potentials put them, and those tagged 2 moved as one body. The undoped stacks' and crystalline oxides' values were calculated beforehand in the DFT code, with the same PAW files. A threshold shift is the vacuum step of a blank, which is the same stack with a layer of HfO₂, less this stack's.", "check_against_measurements": "This method missed its check: for six elements, differences between mean shifts were 0.32 V off, where 0.25 was allowed and predicting no change gives 0.44. That supports a large change's direction, and not its size. The other quantities are unchecked. No measured shift was compared for B. Measured with Sc alone, in other stacks: −0.05 V for a whole film of its oxide, with fixed charge taken out (Adachi et al., ECS Transactions 11(4), 157, 2007).", "limits": "There is no silicon channel, gate metal or fixed charge, and the layer was put at the interface by hand. The potentials have no explicit long-range electrostatics. PET-MAD's energies favour large dipoles more than r²SCAN's do, so it probably exaggerates differences between layers. The slab's free faces can set its gap. The melt's height is fixed by an assumed volume for each oxide, which the added thickness mostly repeats.", "note": "This is one small glass. Its step scatters from glass to glass by 0.6 to 1.2 V, depending on the layer, so only the mean of many is a prediction. A state's shares are as the DFT code divides it among the atoms, and another division would give other shares.", "zero_of_the_shifts": "The blank only adds HfO₂ to HfO₂, which should shift nothing, yet its vacuum step lies 0.26 ± 0.05 V from that of the stack with no layer, for an unknown cause. So the zero of these shifts is unsure by about that much, and those from the blank were mostly more negative than the measured ones. This layer's mean shift is negative from the blank and positive from the stack with no layer, so the calculation doesn't show which way it moves a threshold.", "threshold_shift_of_all_cells_V": {"mean": -0.208, "standard_error": 0.075, "cells": 126, "mean_from_the_stack_with_no_layer": 0.061}, "r2SCAN": {"vacuum_step_hafnia_less_silica_eV": -1.843, "slab_gap_eV": 4.133, "highest_filled_state_shares": {"Si": 0.02, "O": 0.96, "Hf": 0.01, "B": 0.01, "Sc": 0.01}, "lowest_empty_state_shares": {"Si": 0.01, "O": 0.23, "Hf": 0.14, "B": 0.01, "Sc": 0.62}, "threshold_shift_V": -0.462, "largest_force_left_eV_per_angstrom": 0.697, "dopants": {"B": {"effective_coordination_number": 3.41, "oxygen_bond_angstrom": 1.427, "share_of_its_oxygens_on_Si": 0.21, "share_of_its_oxygens_on_Hf": 0.71}, "Sc": {"effective_coordination_number": 5.09, "oxygen_bond_angstrom": 2.106, "share_of_its_oxygens_on_Si": 0.2, "share_of_its_oxygens_on_Hf": 0.85}}, "Si_O_Si_bridges": 42, "oxygens_on_one_Si": 12, "O_O_bonds": 0}, "structure_from_the_learned_potentials": {"cell_angstrom": [10.5, 10.5, 29.0], "elements": "Si O Si Si Si O O Si O O Si O O O O O Si O Si O O O O Si O Si Si O O O O Si O O O Si Si Si O O O Si Si Si Si O Si O O O O O O Si O O Si O O O O O O O O O Si O O Si O O Hf Hf O O O O Hf O Hf O O O O O O O Hf O O O O Hf Hf O O O Hf Hf O O Hf Hf O O O Hf O O O O O O O Hf Hf O Hf O O O O O O O O Hf O Hf O Hf Hf O O Hf O Hf O Hf O Hf Hf O O O O O O B B O O O B Sc O Sc Sc Sc B O O O", "tags": "00010100000110000111010101100011010000111011011010101100001101001110101121222121112211121121222212212221221122112221221111221112121121122122111111111111111111111111", "positions_angstrom": [[4.517, 4.554, 6.38], [3.075, 4.313, 7.073], [4.161, 9.939, 6.397], [7.467, 9.081, 12.694], [8.043, 7.101, 6.463], [4.501, 0.551, 10.346], [4.951, 3.144, 5.724], [3.866, 0.668, 8.878], [1.1, 3.578, 8.74], [8.564, 9.489, 8.829], [5.426, 1.963, 6.74], [9.701, 0.506, 10.764], [1.99, 8.974, 15.272], [9.339, 2.092, 8.468], [1.422, 2.11, 6.633], [8.844, 5.83, 5.866], [1.598, 0.598, 7.213], [6.325, 10.172, 12.229], [3.736, 1.184, 13.807], [8.393, 8.81, 11.398], [9.036, 8.365, 6.525], [2.656, 7.101, 10.466], [6.899, 2.22, 7.306], [9.548, 5.975, 16.0], [2.257, 0.732, 8.692], [4.28, 6.951, 10.807], [9.392, 9.464, 10.316], [7.51, 6.721, 7.96], [4.508, 1.939, 8.094], [8.569, 0.456, 6.571], [0.962, 4.232, 13.546], [1.346, 7.675, 11.315], [5.689, 4.797, 7.487], [4.475, 6.07, 12.147], [2.621, 10.382, 6.178], [6.006, 6.187, 8.259], [9.541, 4.578, 6.582], [8.461, 1.982, 7.087], [4.729, 8.505, 11.044], [5.363, 6.251, 9.763], [0.285, 8.554, 10.386], [9.264, 9.726, 7.361], [0.956, 2.648, 13.873], [0.827, 5.834, 13.544], [1.624, 3.633, 7.187], [4.161, 8.137, 14.064], [2.55, 8.114, 14.016], [5.227, 0.574, 5.926], [6.857, 7.692, 13.204], [0.638, 4.596, 6.322], [10.382, 1.927, 12.884], [5.017, 7.252, 7.538], [1.895, 8.576, 12.568], [4.844, 10.018, 11.561], [9.304, 4.631, 8.215], [4.519, 5.859, 5.389], [5.155, 7.275, 5.912], [0.322, 10.137, 7.406], [7.125, 1.42, 15.194], [3.82, 0.054, 12.686], [6.736, 7.377, 5.528], [0.577, 6.407, 12.028], [4.384, 8.617, 5.491], [4.37, 9.854, 8.037], [8.366, 9.735, 13.893], [9.834, 3.249, 10.678], [9.464, 1.907, 11.556], [8.979, 3.137, 6.065], [2.178, 6.51, 14.136], [10.008, 3.449, 9.1], [2.416, 2.04, 13.569], [7.965, 5.692, 15.789], [3.63, 2.931, 22.091], [1.951, 7.223, 19.346], [8.874, 1.52, 21.606], [3.632, 1.559, 23.565], [1.883, 4.049, 21.789], [3.714, 8.006, 20.023], [0.132, 2.935, 22.086], [7.256, 2.66, 19.966], [5.2, 1.153, 19.52], [3.973, 0.502, 15.276], [5.379, 1.521, 21.605], [3.628, 6.819, 23.536], [5.356, 0.189, 17.475], [10.228, 4.614, 16.585], [0.1, 0.303, 18.932], [1.886, 9.306, 21.777], [5.224, 6.794, 19.448], [6.607, 3.768, 16.322], [7.131, 4.38, 23.609], [0.113, 8.081, 19.961], [3.627, 4.377, 23.611], [0.134, 8.189, 22.057], [5.379, 5.527, 23.175], [8.879, 4.046, 21.794], [3.491, 0.194, 19.586], [3.637, 9.615, 23.595], [8.884, 0.265, 23.183], [6.949, 2.693, 13.584], [5.379, 4.047, 21.799], [0.133, 4.379, 23.604], [7.134, 8.186, 22.061], [5.408, 6.562, 13.815], [0.13, 6.819, 23.529], [5.376, 6.774, 21.583], [3.578, 2.74, 19.931], [9.002, 7.127, 19.255], [5.388, 9.304, 21.78], [1.883, 6.779, 21.579], [2.273, 0.914, 17.303], [6.507, 4.677, 14.048], [7.128, 1.561, 23.566], [0.135, 9.617, 23.595], [0.133, 1.56, 23.556], [8.828, 1.17, 19.539], [3.635, 8.187, 22.059], [7.128, 6.819, 23.538], [7.093, 3.881, 18.319], [8.723, 8.999, 18.373], [8.426, 3.537, 14.715], [4.994, 2.244, 13.9], [8.875, 6.776, 21.58], [7.138, 9.616, 23.6], [5.413, 2.572, 18.093], [1.724, 3.029, 18.029], [9.378, 10.393, 15.954], [1.882, 5.527, 23.168], [0.596, 5.701, 19.234], [7.128, 2.933, 22.092], [0.036, 2.642, 19.986], [6.753, 9.154, 17.871], [8.88, 5.527, 23.17], [6.535, 6.931, 17.703], [7.04, 7.825, 19.901], [5.386, 0.265, 23.184], [1.887, 1.523, 21.604], [10.398, 4.092, 18.475], [8.883, 9.304, 21.778], [1.886, 0.265, 23.181], [3.468, 2.902, 16.484], [1.841, 1.305, 19.438], [5.358, 1.788, 16.158], [7.032, 0.143, 19.391], [8.583, 5.114, 18.875], [8.81, 2.45, 17.881], [5.598, 4.866, 19.188], [7.318, 9.192, 15.992], [7.92, 2.109, 12.008], [8.316, 9.776, 15.264], [2.393, 2.252, 17.018], [10.15, 6.347, 14.545], [3.365, 5.909, 18.631], [0.562, 2.272, 15.389], [7.388, 4.518, 15.258], [10.463, 9.247, 17.364], [4.751, 8.184, 17.362], [9.17, 2.011, 15.857], [3.246, 9.585, 16.683], [3.826, 4.003, 18.377], [5.445, 7.077, 16.817], [1.831, 8.613, 17.912], [5.111, 6.292, 15.827], [9.773, 7.16, 17.131]]}, "structure_after_r2SCAN": {"cell_angstrom": [10.5, 10.5, 29.0], "elements": "Si O Si Si Si O O Si O O Si O O O O O Si O Si O O O O Si O Si Si O O O O Si O O O Si Si Si O O O Si Si Si Si O Si O O O O O O Si O O Si O O O O O O O O O Si O O Si O O Hf Hf O O O O Hf O Hf O O O O O O O Hf O O O O Hf Hf O O O Hf Hf O O Hf Hf O O O Hf O O O O O O O Hf Hf O Hf O O O O O O O O Hf O Hf O Hf Hf O O Hf O Hf O Hf O Hf Hf O O O O O O B B O O O B Sc O Sc Sc Sc B O O O", "tags": "00010100000110000111010101100011010000111011011010101100001101001110101121222121112211121121222212212221221122112221221111221112121121122122111111111111111111111111", "positions_angstrom": [[4.517, 4.554, 6.38], [3.075, 4.313, 7.073], [4.161, 9.939, 6.397], [7.29, 9.024, 12.596], [8.043, 7.101, 6.463], [4.554, 0.593, 10.311], [4.951, 3.144, 5.724], [3.866, 0.668, 8.878], [1.1, 3.578, 8.74], [8.564, 9.489, 8.829], [5.426, 1.963, 6.74], [9.647, 0.477, 10.84], [1.759, 9.018, 15.015], [9.339, 2.092, 8.468], [1.422, 2.11, 6.633], [8.844, 5.83, 5.866], [1.598, 0.598, 7.213], [6.114, 10.125, 12.238], [3.371, 1.128, 13.504], [8.24, 8.805, 11.316], [9.036, 8.365, 6.525], [2.525, 7.087, 10.232], [6.899, 2.22, 7.306], [9.086, 6.019, 15.656], [2.257, 0.732, 8.692], [4.127, 6.933, 10.649], [9.312, 9.458, 10.308], [7.51, 6.721, 7.96], [4.508, 1.939, 8.094], [8.569, 0.456, 6.571], [0.76, 4.245, 13.411], [1.227, 7.612, 11.119], [5.689, 4.797, 7.487], [4.196, 6.061, 12.0], [2.621, 10.382, 6.178], [6.006, 6.187, 8.259], [9.541, 4.578, 6.582], [8.461, 1.982, 7.087], [4.592, 8.486, 10.861], [5.315, 6.218, 9.736], [0.16, 8.523, 10.265], [9.264, 9.726, 7.361], [0.729, 2.69, 13.758], [0.596, 5.852, 13.366], [1.624, 3.633, 7.187], [3.965, 8.131, 13.839], [2.356, 8.102, 13.84], [5.227, 0.574, 5.926], [6.677, 7.625, 13.054], [0.638, 4.596, 6.322], [9.941, 1.969, 13.063], [5.017, 7.252, 7.538], [1.738, 8.503, 12.37], [4.691, 9.957, 11.471], [9.304, 4.631, 8.215], [4.519, 5.859, 5.389], [5.155, 7.275, 5.912], [0.322, 10.137, 7.406], [6.733, 1.452, 14.921], [3.501, -0.039, 12.445], [6.736, 7.377, 5.528], [0.463, 6.329, 11.807], [4.384, 8.617, 5.491], [4.37, 9.854, 8.037], [8.185, 9.722, 13.762], [9.831, 3.201, 10.688], [9.285, 1.898, 11.537], [8.979, 3.137, 6.065], [1.906, 6.523, 14.038], [10.008, 3.449, 9.1], [2.028, 1.94, 13.229], [7.511, 5.74, 15.342], [3.067, 2.996, 21.742], [1.407, 7.239, 19.029], [8.31, 1.585, 21.257], [3.069, 1.624, 23.217], [1.32, 4.114, 21.44], [3.156, 8.05, 19.684], [-0.432, 3.0, 21.738], [6.697, 2.737, 19.621], [4.658, 1.231, 19.173], [3.548, 0.527, 14.996], [4.815, 1.586, 21.256], [3.065, 6.884, 23.188], [4.821, 0.222, 17.166], [9.688, 4.612, 16.245], [-0.434, 0.367, 18.701], [1.322, 9.371, 21.428], [4.67, 6.849, 19.098], [6.184, 3.798, 15.973], [6.567, 4.444, 23.261], [-0.434, 8.151, 19.601], [3.064, 4.442, 23.263], [-0.43, 8.254, 21.709], [4.815, 5.592, 22.826], [8.316, 4.111, 21.446], [2.963, 0.256, 19.188], [3.073, 9.68, 23.247], [8.32, 0.33, 22.834], [6.57, 2.633, 13.263], [4.815, 4.112, 21.451], [-0.431, 4.444, 23.255], [6.57, 8.251, 21.713], [5.164, 6.548, 13.634], [-0.434, 6.884, 23.18], [4.813, 6.839, 21.234], [3.035, 2.798, 19.559], [8.46, 7.146, 18.922], [4.824, 9.369, 21.432], [1.32, 6.844, 21.23], [1.667, 0.951, 16.969], [6.087, 4.606, 13.702], [6.564, 1.626, 23.218], [-0.428, 9.682, 23.247], [-0.431, 1.625, 23.208], [8.289, 1.248, 19.213], [3.071, 8.252, 21.71], [6.564, 6.884, 23.189], [6.548, 3.956, 17.978], [8.199, 9.036, 18.103], [8.024, 3.545, 14.385], [4.598, 2.218, 13.57], [8.311, 6.84, 21.231], [6.574, 9.681, 23.252], [4.891, 2.63, 17.73], [1.153, 3.106, 17.655], [8.97, 10.56, 15.82], [1.319, 5.592, 22.819], [-0.022, 5.773, 18.955], [6.565, 2.998, 21.744], [-0.519, 2.723, 19.653], [6.25, 9.207, 17.598], [8.317, 5.592, 22.821], [6.154, 6.97, 17.373], [6.457, 7.901, 19.578], [4.822, 0.33, 22.836], [1.323, 1.588, 21.255], [9.871, 4.151, 18.165], [8.32, 9.369, 21.429], [1.323, 0.33, 22.833], [2.925, 2.893, 16.107], [1.334, 1.416, 19.034], [4.882, 1.842, 15.836], [6.509, 0.226, 19.063], [8.034, 5.15, 18.549], [8.311, 2.51, 17.541], [5.028, 4.933, 18.773], [6.903, 9.33, 15.753], [7.696, 2.085, 11.764], [7.959, 9.885, 15.102], [1.641, 2.296, 16.422], [9.817, 6.348, 14.243], [2.766, 5.912, 18.321], [0.54, 2.4, 15.384], [6.968, 4.505, 14.902], [9.984, 9.338, 17.236], [4.295, 8.146, 17.15], [8.789, 2.127, 15.579], [2.792, 9.705, 16.533], [3.227, 4.012, 17.922], [5.028, 7.071, 16.552], [1.332, 8.654, 17.626], [4.654, 6.242, 15.606], [9.265, 7.18, 16.808]]}, "run_times": ["melt and quench of 2 cells with the learned potential PET-MAD, 64 runs (164 atoms): 2,344 to 6,112 s each on 4 vCPUs (AMD EPYC, Intel Xeon).", "r²SCAN relaxation, 128 runs (164 atoms): 100 to 1,274 s each on 16 vCPUs (AMD EPYC, Intel Xeon).", "HSE06 single point, 4 runs (164 atoms): 484 to 896 s each on 16 vCPUs (AMD EPYC, Intel Xeon)."]}